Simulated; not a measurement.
{"formula": "Co2PdPt", "space_group": "Cmmm", "property": "optical response and colour of a metal", "method": {"name": "r²SCAN", "program": "dft", "known_error": "In our tests on 21 metals, its reflectance near 633 nm missed the measured one by 4 percentage points in the median, but by 19 to 28 in copper, TiN and AuAl₂, and in an earlier test by 38 in VN."}, "notes": ["The spectrum is that of independent particles, without local fields or spin–orbit coupling. The free electrons' damping isn't calculated, but taken as 0.1 eV. The transitions between bands are smeared by 0.1 eV, and their lifetimes, which would smooth peaks and dips, are left out.", "A reflectance is a flat surface's at normal incidence, and the colour is that of its mirror reflection in daylight. They and ε are means over polarisations. The film is free-standing and has that mean ε, and the sunlight is AM1.5G. The sphere is far smaller than the wavelength, and a value for a range is a mean over photon energy.", "These are the figures of the magnetic order that is given, and can change much with that order. The plasma energy and colour can be far off if the moments are false.", "The lowest plasmon is taken as the first energy at which ε₁ rises through zero with an ε₂ under 2, or under 5 if that zero is sharp. The strongest peak of energy loss can lie far higher. Over 8 eV ε₁ often grazes zero, so the plasmon can be many eV wide, and another zero could have counted. Its energy hasn't been tested against measurement.", "The remaining notes are on the crystal's structure and ground state.", "r²SCAN puts the magnetic metals Cr, Fe and Co too low in energy beside many of their compounds, so one that has been made can seem unstable, most of all where that element is among its competing phases.", "r²SCAN can give a metal moments that are too large, or that the real one lacks, and can choose the wrong order."], "values": {"unscreened_plasma_energy_of_free_electrons_eV": 6.47, "least_unscreened_plasma_energy_over_polarisations_eV": 6.13, "polarisation_of_plasmon_and_onset": "along c", "lowest_plasmon_eV": 22.87, "interband_onset_eV": null, "reflectance_percent": {"450 nm": 63, "550 nm": 66, "633 nm": 66, "650 nm": 66}, "permittivity_at_633_nm": {"ε1": -11, "ε2": 27}, "interband_ε2": {"0.5 eV": 60, "0.75 eV": 43, "1 eV": 35, "1.25 eV": 34, "1.5 eV": 33, "2 eV": 26, "3 eV": 13, "5 eV": 5.9}, "plasmonic_quality_−ε1/ε2_at_633_nm": 0.39, "colour_CIELAB": {"L*": 85, "a*": -1, "b*": 3, "C*": 3}, "sunlight_absorbed_by_an_opaque_piece_percent": 31, "daylight_through_a_10_nm_film_percent": 17, "width_of_hyperbolic_range_eV": 0.0, "absorption_of_a_small_sphere_in_water_um2_per_um3": {"400 to 700 nm": 14, "700 to 1350 nm": 3.8}, "mean_interband_ε2_from_800_to_2500_nm": 39}, "structure": {"cell": {"a": 5.325, "b": 7.469, "c": 2.662}, "sites": [["Co", "4e", 0.25, 0.25, 0], ["Pd", "2c", 0.5, 0, 0.5], ["Pt", "2d", 0, 0, 0.5]], "relaxed_in": "r²SCAN", "starting_structure": "a calculated one from the Alexandria database"}, "ground_state": {"method": "r²SCAN", "program": "dft", "energy_above_hull_meV_per_atom": 53, "magnetic_order": "ferromagnetic"}, "notes_on_the_results": {"notes": ["The free electrons' plasma energy is 6.47 eV (6.3 along a, 6.1 along b and 6.9 along c). The plasmon is given for light polarised along c, where the crystal conducts best. That polarisation's ε₁ first rises through zero at 8.04 eV, but with an ε₂ of 3.3 that is too damped to count as a plasmon. With such a loss a zero counts only if its width is under a fifth of its energy, and this one's width is more than that energy. The lowest zero that is sharp, or has little loss, is the plasmon at 22.87 eV.", "For light polarised along c, the ε₂ of the transitions between bands is already over 1 at 0.3 eV, the lowest energy that is looked at, so no onset is given. A clear window, in which it stays under 1 just above the plasmon, is looked for only where the plasmon lies under 5 eV.", "At 633 nm, depending on the polarisation, it reflects 70% along a, 62% along b and 67% along c, a contrast of 8 points.", "The absorption of a small sphere of it in water has no strong, clear peak between 0.5 and 5 eV, but rises to 91 μm² per μm³ by 5 eV. The sphere's plasmon needs ε₁ near −3.5 and a small ε₂.", "From 7.23 eV to 8 eV, the highest that is looked at, ε₁ is negative for one polarisation and positive for another. But to count as hyperbolic it has to be larger in size than ε₂ in both, and no such range is 0.05 eV wide. Within that stretch it comes nearest at 7.52 eV, where ε is −0.32 + 3.3i along a, 0.43 + 3.5i along b and −0.63 + 3.2i along c."]}, "run_times": {"this_property": ["r²SCAN single point with independent-particle optics (4 atoms, 4,000 k-points, 2,000-point k-mesh for the optics, 77 bands, k·p interpolation between the k-points, spin-polarised): 3.5 min on 16 vCPUs (Intel Xeon)."]}}